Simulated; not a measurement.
{"formula": "BaIn2As2", "space_group": "P2/m", "property": "surface energy and band edges", "of": {"face": "(1 0 -1)", "termination": "half a plane of Ba, with Ba at 0.86 Å beneath it as cut"}, "method": {"name": "r²SCAN+rVV10 on a slab, with HSE06 for the band edges that are marked so", "program": "dft", "known_error": "In our tests on ten faces, ionisation energies were on average 0.4 eV off in HSE06 and 0.8 in r²SCAN, and up to 1.1 and 1.7 too low (MgO), and seven faces' affinities 0.3 and 0.4 eV off on average, and up to 0.9 and 1.2; the surface energy is untested."}, "notes": ["The band edges are the crystal's own, and leave out the face's states in the gap.", "The cut leaves half of one plane on each side, and a face that ends in a whole plane can have very different values.", "The cut breaks 17.3 Ba–As (3.21 to 3.44 Å) bonds per nm², for the two new faces together.", "The slab is bare and stoichiometric. A learned potential (PET-OMat) chose its cut and starting positions, from which r²SCAN+rVV10 relaxed it, with its middle held. A reconstruction may have been missed."], "caution": "Some of these results are doubtful; see the notes after them.", "values": {"surface_energy_J_per_m2": 0.88, "ionisation_energy_eV": 2.09, "electron_affinity_eV": 1.61, "ionisation_energy_hse06_eV": 2.15, "electron_affinity_hse06_eV": 1.46, "gap_at_face_eV": 0.31, "empty_surface_states_below_conduction_bottom_eV": 0.16, "tensile_surface_stress_averaged_over_directions_N_per_m": -0.1, "outer_atoms_move_out_from_slab_middle_A": {"Ba": -0.2}}, "structure": {"cell": {"a": 10.304, "b": 4.31, "c": 13.369, "beta": 95.61}, "sites": [["Ba", "1a", 0, 0, 0], ["Ba", "1g", 0.5, 0, 0.5], ["Ba", "2n", 0.1855, 0.5, 0.2859], ["In", "2m", 0.1157, 0, 0.569], ["In", "2m", 0.3936, 0, 0.0582], ["In", "2n", 0.2023, 0.5, 0.833], ["In", "2n", 0.4125, 0.5, 0.7231], ["As", "2m", 0.0558, 0, 0.7639], ["As", "2m", 0.4274, 0, 0.2611], ["As", "2n", 0.2333, 0.5, 0.0347], ["As", "2n", 0.2702, 0.5, 0.5376]], "relaxed_in": "r²SCAN+rVV10", "starting_structure": "a calculated one from the Open Quantum Materials Database", "slab": {"atoms": 120, "thickness_A": 25.6, "surface_cell": {"a": 8.62, "b": 16.06, "gamma": 90.0}}}, "ground_state": {"method": "r²SCAN+rVV10", "program": "dft", "energy_above_hull_meV_per_atom": 0, "magnetic_order": "none"}, "notes_on_the_results": {"notes": ["Relaxing moves Ba atoms by up to 1.2 Å, so the values are of a face that has rearranged, and may no longer end as it was cut.", "Another cut of this face gives 0.97 J/m².", "The remaining notes are on the crystal's structure and ground state.", "In r²SCAN+rVV10, a gap as narrow as this crystal's is often half the real one, or less."]}, "run_times": {"this_property": ["The learned potential PET-OMat, first guess at the structure, which DFT may not use (20 atoms): 8 s on 4 vCPUs (AMD EPYC).", "The learned potential PET-OMat, screening and relaxations of candidate slabs, 3 runs (at most 128 atoms): from 50 s (1 face) to 12 min (14 faces) on 16 vCPUs, summing to 13 min.", "r²SCAN+rVV10 single point, 19 runs: from 14 s (20 atoms, 63 k-points) to 4.0 min (120 atoms, 8 k-points, cell with vacuum) on 16 vCPUs (AMD EPYC), summing to 19 min.", "r²SCAN+rVV10 single point, 2 runs (20 atoms, 8 k-points, cell with vacuum): 41 to 43 s each on 4 vCPUs (AMD EPYC).", "r²SCAN+rVV10 relaxation in a fixed cell, 10 runs (cell with vacuum): from 25 s (20 atoms, 18 k-points, 5 steps) to 3.2 min (120 atoms, 6 k-points, 5 steps) on 16 vCPUs (AMD EPYC), summing to 15 min.", "r²SCAN+rVV10 single point with band energies, 7 runs: from 8 s (20 atoms, 30 k-points, bands at 1 k-point) to 6.4 min (120 atoms, 9 k-points, bands at 14 k-points, cell with vacuum) on 16 vCPUs (AMD EPYC), summing to 19 min.", "HSE06 single point with band energies (20 atoms, 30 k-points, bands at 3 k-points): 54 s on 32 vCPUs (AMD EPYC).", "HSE06 single point, 5 runs (cell with vacuum): from 71 s (20 atoms, 8 k-points) to 10 min (80 atoms, 4 k-points) on 16 vCPUs (AMD EPYC), summing to 18 min.", "Together these used 23 vCPU-hours.", "These runs were for 5 cuts of its faces together."]}}